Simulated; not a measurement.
{"material": "amorphous Ta₂O₅ on monolayer WSe₂", "family": "amorphous insulators on monolayer channels", "design": {"channel": "WSe2", "host": "Ta", "guest": null, "share": 0.2, "nitrogen": 0}, "what": "one periodic stack of amorphous Ta₂O₅ and monolayer WSe₂, with two interfaces", "formula": "Ta34W12H8O89Se24", "method": "A stack is periodic, with one perfect trigonal prismatic sheet of 12 formula units between the two faces of a film of the insulator. The film was melted and quenched alone by the learned potential PET-MAD, with every mass set to 25 u, and four hydrogens on each face, which extra anions balance (two H₂O in an oxide). Restraints kept it within 21 Å, the anions apart, and each hydrogen on an anion near its face. That potential, with D3's dispersion, laid the sheet on the film and set the stack's height. Then r²SCAN+rVV10 relaxed its atoms for up to about eight steps at Γ, and r²SCAN at one other k-point lined up the sheet and the film's middle by the potentials at their atoms. The insulator's edges are medians over 6 cells of the glass alone, which PET-MAD quenched and r²SCAN relaxed. They are from PBE0 with 1/ε∞ of exact exchange, in one snapshot of PET-MAD's zero-point and 300 K vibrations. The sheet is cut from the 2H crystal, as r²SCAN+rVV10 relaxes that. Its edges are the free sheet's in HSE06, each moved as spin–orbit coupling moves r²SCAN's. The code is our DFT code, but for the crystal, the spin–orbit shifts and the glass's ε∞, which are VASP's.", "check_against_measurements": {"summary": "This method failed its check, against 20 barriers for holes by photoemission on MoS₂ and WS₂ of one or more layers. A change of insulator was 1.31 eV off (root mean square), where 0.5 was allowed and predicting no change gives 1.28. The values were 1.0 eV off, and the worst, one each of TiO₂ and ZnO, 2.5 eV. Three changes of channel on silica were 0.95 eV off, against 0.57. Six conduction edges by internal photoemission were from 0.4 eV too low to 1.4 eV too high. These figures are from before hydrogen was tethered to the anions in the melt. The channel's gap, which the barrier for electrons subtracts, is unchecked, as are the density, the permittivity and the bonds.", "properties": {}}, "caveats": ["The barriers rest on the dipoles of the film's faces, which the potential and the assumed amount of hydrogen set, and the standard errors leave that out. The potential feels no long-range field, and nothing keeps a film unpolarised. So a stack's barriers are for the film's middle, between faces whose own can differ by 2 eV. An insulator that is grown on a sheet may meet it quite differently, and its screening of the sheet's gap isn't included.", "A stack has a gap if r²SCAN gives it over 0.3 eV at its one k-point. The others are averaged in, and the mean is unsound if they are the majority.", "By our own rule, a cell is partly crystallised if its cations' strongest Bragg peak is over half a perfect crystal's. Glassy ones have 0.15 to 0.4 of it, and some lie between.", "The hybrid's gaps of these glasses can miss those of real films by about 2 eV either way. Silica's is 9.9 eV against a measured 8.9 (Afanas'ev and Stesmans, 2000).", "The quick quench leaves defects in some films, such as molecules of water, or silicon with under four anions."], "this_stack": {"electron_barrier_ev": 0.684, "hole_barrier_ev": 3.233, "r2scan_gap_at_one_k_point_ev": 2.025}, "mean_of_all_stacks": {"electron_barrier_ev": 0.277, "hole_barrier_ev": 3.639, "percent_with_a_gap": 100.0}, "partly_crystallised": false, "strongest_bragg_peak_of_the_cations": 0.225, "closest_pair_across_without_hydrogen": {"atoms": "Se–O", "angstrom": 3.16}, "hydrogens_on_no_anion": 0, "quench_ps": 13.8, "structure_from_learned_potential": {"lattice_angstrom": [[11.424, 0.0, 0.0], [-5.712, 9.894, 0.0], [0.0, 0.0, 26.544]], "sites_fractional": [["W", 0.159, 0.6465, 0.0528], ["Se", 0.8256, 0.3147, 0.9903], ["Se", 0.8243, 0.3125, 0.116], ["W", 0.3243, 0.9793, 0.0521], ["Se", 0.9887, 0.6455, 0.9924], ["Se", 0.9923, 0.6479, 0.1156], ["W", 0.1584, 0.1471, 0.0527], ["Se", 0.8252, 0.8141, 0.9903], ["Se", 0.8243, 0.8144, 0.1157], ["W", 0.3247, 0.4802, 0.0526], ["Se", 0.9917, 0.1475, 0.9903], ["Se", 0.9921, 0.1472, 0.1156], ["W", 0.4921, 0.8136, 0.052], ["Se", 0.1579, 0.4801, 0.9899], ["Se", 0.159, 0.4808, 0.1156], ["W", 0.4914, 0.3142, 0.0524], ["Se", 0.1575, 0.9798, 0.9899], ["Se", 0.1596, 0.9812, 0.1154], ["W", 0.6582, 0.6472, 0.0529], ["Se", 0.3246, 0.3138, 0.9898], ["Se", 0.3252, 0.3139, 0.115], ["W", 0.8249, 0.9809, 0.0529], ["Se", 0.4921, 0.6463, 0.9898], ["Se", 0.491, 0.6472, 0.1152], ["W", 0.6592, 0.1472, 0.0524], ["Se", 0.3246, 0.8127, 0.9895], ["Se", 0.3259, 0.8134, 0.1142], ["W", 0.8228, 0.4783, 0.0538], ["Se", 0.4918, 0.147, 0.9898], ["Se", 0.4909, 0.1464, 0.1139], ["W", 0.9915, 0.8154, 0.0534], ["Se", 0.6588, 0.4807, 0.9903], ["Se", 0.6564, 0.48, 0.1157], ["W", 0.9915, 0.3139, 0.0531], ["Se", 0.659, 0.9806, 0.9895], ["Se", 0.6574, 0.9801, 0.1151], ["Ta", 0.2659, 0.4639, 0.3919], ["Ta", 0.944, 0.0701, 0.5732], ["O", 0.8785, 0.3122, 0.5554], ["O", 0.141, 0.467, 0.563], ["O", 0.3033, 0.8954, 0.2177], ["O", 0.6064, 0.6124, 0.5203], ["O", 0.2558, 0.9846, 0.6489], ["O", 0.2656, 0.1393, 0.2337], ["Ta", 0.1305, 0.5369, 0.7339], ["Ta", 0.7617, 0.8651, 0.7473], ["O", 0.0617, 0.2203, 0.526], ["Ta", 0.12, 0.7431, 0.8183], ["O", 0.8798, 0.1927, 0.3262], ["O", 0.9392, 0.4172, 0.7418], ["O", 0.665, 0.572, 0.6137], ["Ta", 0.4427, 0.7744, 0.8076], ["O", 0.3194, 0.2675, 0.6196], ["O", 0.5979, 0.0661, 0.4135], ["O", 0.1618, 0.4056, 0.4584], ["O", 0.6026, 0.3809, 0.8379], ["O", 0.0226, 0.5529, 0.4862], ["Ta", 0.4407, 0.1266, 0.5004], ["Ta", 0.2207, 0.3509, 0.5877], ["Ta", 0.1621, 0.904, 0.5809], ["O", 0.6914, 0.9018, 0.6877], ["O", 0.0872, 0.1623, 0.3035], ["O", 0.8866, 0.6738, 0.3332], ["Ta", 0.1349, 0.0691, 0.784], ["O", 0.0786, 0.306, 0.3764], ["O", 0.6966, 0.7018, 0.7841], ["Ta", 0.0174, 0.3965, 0.5031], ["O", 0.1022, 0.9025, 0.8093], ["O", 0.3369, 0.7015, 0.5286], ["O", 0.1263, 0.7407, 0.8899], ["O", 0.35, 0.8036, 0.399], ["O", 0.6256, 0.1316, 0.5171], ["O", 0.1873, 0.5304, 0.3454], ["Ta", 0.6421, 0.4775, 0.5488], ["O", 0.5952, 0.5104, 0.3772], ["O", 0.4292, 0.0011, 0.3209], ["Ta", 0.0509, 0.8444, 0.352], ["O", 0.4229, 0.4024, 0.777], ["O", 0.5573, 0.0447, 0.6164], ["O", 0.9338, 0.9932, 0.7717], ["O", 0.8279, 0.7799, 0.7001], ["O", 0.5952, 0.8179, 0.5704], ["O", 0.6455, 0.3296, 0.5902], ["O", 0.8337, 0.8657, 0.577], ["O", 0.7621, 0.2637, 0.6617], ["Ta", 0.2742, 0.4064, 0.7997], ["Ta", 0.4003, 0.9858, 0.3911], ["Ta", 0.7194, 0.8071, 0.5195], ["Ta", 0.3091, 0.1554, 0.6701], ["O", 0.3346, 0.1352, 0.791], ["O", 0.0551, 0.2134, 0.6203], ["O", 0.7873, 0.0699, 0.6046], ["O", 0.8726, 0.2619, 0.4587], ["O", 0.5965, 0.8584, 0.4729], ["O", 0.0874, 0.023, 0.5768], ["Ta", 0.4082, 0.7754, 0.4658], ["O", 0.8207, 0.0162, 0.5101], ["O", 0.1598, 0.5603, 0.6666], ["O", 0.257, 0.389, 0.2329], ["Ta", 0.3427, 0.0352, 0.2656], ["O", 0.7996, 0.5283, 0.4364], ["O", 0.3169, 0.363, 0.529], ["Ta", 0.5126, 0.2827, 0.7779], ["Ta", 0.2057, 0.2371, 0.4755], ["Ta", 0.9494, 0.6861, 0.4774], ["O", 0.1655, 0.2196, 0.8224], ["O", 0.681, 0.4652, 0.7506], ["O", 0.5344, 0.3213, 0.507], ["Ta", 0.7678, 0.5118, 0.3695], ["Ta", 0.2544, 0.2613, 0.2794], ["Ta", 0.7259, 0.5695, 0.8173], ["O", 0.472, 0.7221, 0.8668], ["O", 0.3357, 0.6098, 0.7707], ["O", 0.0676, 0.1242, 0.4284], ["O", 0.3216, 0.8393, 0.8173], ["O", 0.6315, 0.3278, 0.3517], ["Ta", 0.4677, 0.3202, 0.3742], ["O", 0.9083, 0.6321, 0.8208], ["O", 0.0311, 0.7452, 0.415], ["O", 0.1687, 0.1223, 0.7161], ["O", 0.8196, 0.5619, 0.5334], ["O", 0.9604, 0.9403, 0.3534], ["O", 0.4193, 0.773, 0.6421], ["O", 0.1263, 0.6986, 0.7479], ["O", 0.3493, 0.0416, 0.5588], ["O", 0.3918, 0.9458, 0.4722], ["Ta", 0.7124, 0.212, 0.59], ["O", 0.5122, 0.1478, 0.2344], ["O", 0.6891, 0.6304, 0.8794], ["O", 0.8981, 0.448, 0.3526], ["O", 0.2854, 0.4719, 0.866], ["O", 0.8026, 0.0246, 0.4069], ["O", 0.225, 0.963, 0.3855], ["O", 0.1484, 0.3778, 0.7492], ["Ta", 0.6012, 0.9099, 0.6279], ["O", 0.0309, 0.415, 0.2558], ["O", 0.3423, 0.3993, 0.3365], ["O", 0.6189, 0.8861, 0.7815], ["O", 0.0931, 0.8179, 0.5176], ["O", 0.8461, 0.5346, 0.6751], ["Ta", 0.9997, 0.3798, 0.3275], ["O", 0.9915, 0.7779, 0.6169], ["O", 0.4491, 0.1771, 0.4208], ["Ta", 0.2725, 0.6468, 0.6013], ["O", 0.8466, 0.78, 0.4798], ["O", 0.6436, 0.2301, 0.7619], ["O", 0.4734, 0.2479, 0.7029], ["O", 0.3392, 0.3425, 0.4245], ["O", 0.1943, 0.7537, 0.5964], ["O", 0.1093, 0.5583, 0.8195], ["O", 0.1537, 0.8963, 0.2926], ["O", 0.2656, 0.1184, 0.4865], ["O", 0.3339, 0.5132, 0.619], ["Ta", 0.83, 0.6739, 0.6476], ["Ta", 0.7722, 0.3689, 0.7157], ["O", 0.3857, 0.6183, 0.4292], ["Ta", 0.961, 0.1048, 0.37], ["O", 0.3729, 0.2035, 0.3177], ["Ta", 0.7269, 0.0845, 0.4601], ["H", 0.1967, 0.4258, 0.2358], ["H", 0.5291, 0.1848, 0.2009], ["H", 0.2173, 0.8147, 0.2224], ["H", 0.9683, 0.3507, 0.232], ["H", 0.0532, 0.6889, 0.913], ["H", 0.3547, 0.5656, 0.8756], ["H", 0.6312, 0.6693, 0.8827], ["H", 0.1152, 0.5173, 0.8503]]}, "structure_after_r2scan": {"lattice_angstrom": [[11.424, 0.0, 0.0], [-5.712, 9.894, 0.0], [0.0, 0.0, 26.544]], "sites_fractional": [["W", 0.147, 0.5947, 0.0493], ["Se", 0.8126, 0.2614, 0.9864], ["Se", 0.8119, 0.2605, 0.1124], ["W", 0.3111, 0.9259, 0.0491], ["Se", 0.9778, 0.594, 0.9877], ["Se", 0.9792, 0.5945, 0.1122], ["W", 0.1464, 0.0949, 0.0496], ["Se", 0.8131, 0.7622, 0.9869], ["Se", 0.8125, 0.7616, 0.1128], ["W", 0.3122, 0.4273, 0.0494], ["Se", 0.9791, 0.0946, 0.9867], ["Se", 0.9796, 0.095, 0.1125], ["W", 0.4791, 0.7614, 0.0491], ["Se", 0.1458, 0.4278, 0.9863], ["Se", 0.1461, 0.4281, 0.1124], ["W", 0.4791, 0.2623, 0.049], ["Se", 0.1456, 0.9284, 0.9865], ["Se", 0.1464, 0.9284, 0.1125], ["W", 0.6466, 0.5946, 0.0496], ["Se", 0.3121, 0.2613, 0.9861], ["Se", 0.3128, 0.2615, 0.1125], ["W", 0.8122, 0.9279, 0.0497], ["Se", 0.4797, 0.5941, 0.9866], ["Se", 0.4791, 0.5945, 0.1122], ["W", 0.6466, 0.094, 0.049], ["Se", 0.3129, 0.7606, 0.9858], ["Se", 0.3129, 0.7606, 0.1122], ["W", 0.8107, 0.4265, 0.0497], ["Se", 0.4787, 0.094, 0.9864], ["Se", 0.4788, 0.094, 0.1108], ["W", 0.9794, 0.7628, 0.0498], ["Se", 0.6459, 0.4284, 0.9862], ["Se", 0.6449, 0.4273, 0.1126], ["W", 0.9792, 0.2617, 0.0495], ["Se", 0.6462, 0.9274, 0.9861], ["Se", 0.6452, 0.9276, 0.1123], ["Ta", 0.2827, 0.4837, 0.3964], ["Ta", 0.9474, 0.0823, 0.5748], ["O", 0.8887, 0.3074, 0.5556], ["O", 0.1446, 0.4751, 0.5649], ["O", 0.2786, 0.8799, 0.2182], ["O", 0.6196, 0.6315, 0.506], ["O", 0.2831, 0.0156, 0.6537], ["O", 0.2646, 0.1395, 0.2431], ["Ta", 0.0863, 0.5472, 0.7293], ["Ta", 0.7576, 0.8741, 0.7415], ["O", 0.0665, 0.2323, 0.5283], ["Ta", 0.135, 0.775, 0.8149], ["O", 0.8949, 0.2175, 0.3332], ["O", 0.903, 0.4374, 0.7346], ["O", 0.6421, 0.5719, 0.5983], ["Ta", 0.4643, 0.8005, 0.8131], ["O", 0.3162, 0.2794, 0.6309], ["O", 0.5926, 0.0661, 0.4138], ["O", 0.1749, 0.4239, 0.4628], ["O", 0.5969, 0.4019, 0.838], ["O", 0.0214, 0.563, 0.4936], ["Ta", 0.4429, 0.1398, 0.5025], ["Ta", 0.2227, 0.3587, 0.5944], ["Ta", 0.1753, 0.9277, 0.5896], ["O", 0.6719, 0.9243, 0.6907], ["O", 0.1094, 0.1816, 0.3126], ["O", 0.8699, 0.6747, 0.3395], ["Ta", 0.1285, 0.0871, 0.7731], ["O", 0.0964, 0.3258, 0.3805], ["O", 0.7084, 0.7193, 0.7804], ["Ta", 0.0236, 0.4062, 0.5042], ["O", 0.1257, 0.9374, 0.8061], ["O", 0.3341, 0.7099, 0.5312], ["O", 0.1259, 0.7534, 0.8858], ["O", 0.34, 0.8055, 0.4053], ["O", 0.6304, 0.1433, 0.5146], ["O", 0.201, 0.554, 0.3536], ["Ta", 0.663, 0.5018, 0.536], ["O", 0.6123, 0.5311, 0.3917], ["O", 0.4094, 0.9995, 0.3254], ["Ta", 0.0372, 0.8427, 0.3556], ["O", 0.4219, 0.4139, 0.7619], ["O", 0.5568, 0.0535, 0.6118], ["O", 0.9327, 0.0004, 0.7632], ["O", 0.7906, 0.7823, 0.6848], ["O", 0.5978, 0.8196, 0.5703], ["O", 0.6777, 0.3568, 0.5765], ["O", 0.8323, 0.8628, 0.5798], ["O", 0.7606, 0.2727, 0.6559], ["Ta", 0.2912, 0.4423, 0.7892], ["Ta", 0.3879, 0.9871, 0.3956], ["Ta", 0.7217, 0.8212, 0.5184], ["Ta", 0.3338, 0.1792, 0.6811], ["O", 0.3417, 0.1574, 0.7612], ["O", 0.0494, 0.2241, 0.6224], ["O", 0.7846, 0.0697, 0.6047], ["O", 0.879, 0.2731, 0.4586], ["O", 0.602, 0.8758, 0.4749], ["O", 0.0886, 0.0367, 0.5788], ["Ta", 0.4107, 0.7875, 0.4704], ["O", 0.826, 0.0281, 0.5113], ["O", 0.131, 0.5743, 0.6616], ["O", 0.2756, 0.4034, 0.2388], ["Ta", 0.3285, 0.0212, 0.2655], ["O", 0.7796, 0.5354, 0.4651], ["O", 0.3213, 0.3696, 0.5359], ["Ta", 0.528, 0.3135, 0.7762], ["Ta", 0.2138, 0.2511, 0.4803], ["Ta", 0.9632, 0.7125, 0.4896], ["O", 0.1733, 0.2436, 0.8074], ["O", 0.6837, 0.4915, 0.7524], ["O", 0.5312, 0.3329, 0.504], ["Ta", 0.788, 0.5381, 0.3914], ["Ta", 0.2742, 0.2792, 0.286], ["Ta", 0.7367, 0.5936, 0.8177], ["O", 0.4768, 0.7447, 0.8739], ["O", 0.3901, 0.641, 0.7764], ["O", 0.0713, 0.1386, 0.4333], ["O", 0.3308, 0.8563, 0.8138], ["O", 0.6579, 0.3546, 0.3699], ["Ta", 0.4851, 0.341, 0.3813], ["O", 0.9188, 0.6582, 0.8195], ["O", 0.9944, 0.7208, 0.4185], ["O", 0.1526, 0.1287, 0.7051], ["O", 0.8563, 0.6297, 0.5532], ["O", 0.9625, 0.9528, 0.3562], ["O", 0.4162, 0.7777, 0.6411], ["O", 0.12, 0.7246, 0.7439], ["O", 0.3594, 0.0699, 0.5629], ["O", 0.3929, 0.9565, 0.4764], ["Ta", 0.7168, 0.2199, 0.5851], ["O", 0.4978, 0.1179, 0.2336], ["O", 0.6984, 0.6581, 0.8778], ["O", 0.9155, 0.4706, 0.3728], ["O", 0.3005, 0.4787, 0.8591], ["O", 0.8075, 0.0334, 0.4075], ["O", 0.2052, 0.9484, 0.3935], ["O", 0.1584, 0.4296, 0.7433], ["Ta", 0.5957, 0.9174, 0.6265], ["O", 0.0384, 0.4452, 0.2674], ["O", 0.3635, 0.4247, 0.3423], ["O", 0.6413, 0.9083, 0.7872], ["O", 0.1146, 0.8476, 0.5225], ["O", 0.8088, 0.5464, 0.6621], ["Ta", 0.0109, 0.4059, 0.3385], ["O", 0.0104, 0.811, 0.6275], ["O", 0.4423, 0.1782, 0.4216], ["Ta", 0.2609, 0.6507, 0.6042], ["O", 0.8701, 0.8135, 0.4839], ["O", 0.6447, 0.2514, 0.7603], ["O", 0.5282, 0.2997, 0.6917], ["O", 0.3473, 0.3542, 0.4291], ["O", 0.2073, 0.7795, 0.5981], ["O", 0.1183, 0.5818, 0.8101], ["O", 0.1409, 0.8886, 0.2973], ["O", 0.2656, 0.1255, 0.4881], ["O", 0.3218, 0.5204, 0.6279], ["Ta", 0.8222, 0.7017, 0.628], ["Ta", 0.7349, 0.3832, 0.6993], ["O", 0.4026, 0.6355, 0.434], ["Ta", 0.9743, 0.1236, 0.374], ["O", 0.4068, 0.24, 0.3209], ["Ta", 0.7295, 0.0933, 0.458], ["H", 0.2209, 0.4464, 0.2392], ["H", 0.5251, 0.1299, 0.1987], ["H", 0.1897, 0.8016, 0.2214], ["H", 0.9737, 0.3871, 0.2426], ["H", 0.0572, 0.6864, 0.9075], ["H", 0.3603, 0.5694, 0.8735], ["H", 0.6286, 0.6801, 0.8854], ["H", 0.1067, 0.5245, 0.8385]]}, "definitions": "The barrier for holes is the channel's valence edge less the insulator's, and that for electrons is the insulator's conduction edge less the channel's. By our own rule, the glass's valence edge passes over one filled level for every 20 anions, which in oxides usually puts it 0.2 to 0.7 eV under the highest, and with nitrogen can put it further. Its conduction edge passes over up to as many empty levels that are spread over fewer than ten atoms.", "run_times": ["r²SCAN and HSE06 on the channel in our DFT code, 2 runs (3 to 12 atoms): 24 to 45 s each on 16 vCPUs (AMD EPYC, Intel Xeon).", "melt, quench and vibrations of the glass with PET-MAD, 6 runs (98 atoms): 900 to 1,981 s each on 4 vCPUs (AMD EPYC, Intel Xeon).", "r²SCAN relaxation of the glass in our DFT code, 6 runs (98 atoms): 135 to 507 s each on 16 vCPUs (AMD EPYC, Intel Xeon).", "levels of the glass in our DFT code, once with HSE06 and twice with dielectric-dependent PBE0, 6 runs (98 atoms): 205 to 414 s each on 16 vCPUs (AMD EPYC).", "melt and quench of the film with PET-MAD, 16 runs (131 atoms): 1,099 to 2,170 s each on 4 vCPUs (AMD EPYC, Intel Xeon).", "relaxation of the sheet on the film with PET-MAD and D3, 16 runs (167 atoms): 365 to 688 s each on 4 vCPUs (AMD EPYC).", "r²SCAN+rVV10 relaxation of the stack in our DFT code, 16 runs (167 atoms): 73 to 326 s each on 16 vCPUs (AMD EPYC, Intel Xeon)."]}